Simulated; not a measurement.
{"material": "amorphous Lu₂Zr₂O₇ on SiGe", "family": "amorphous insulators on silicon, germanium and other cubic channels", "design": {"channel": "SiGe", "host": "Lu", "guest": "Zr", "share": 0.5, "nitrogen": 0}, "what": "one periodic stack of amorphous Lu₂Zr₂O₇ and SiGe(001), with two interfaces", "formula": "Lu20Zr20Ge44O86Si44", "method": "A stack is periodic, with two abrupt interfaces on SiGe(001), and has no native oxide, interlayer, hydrogen or fixed charge. The insulator has just enough extra anions to take the electrons of the faces' cut bonds. The channel is an unstrained, ordered cell of eight atoms, and not a random alloy. The insulator was melted and quenched between the faces by the learned potential PET-MAD, with every mass set to 25 u, under restraints that keep the channel whole, its back bonds free of anions, the anions apart and the film unpolarised. Then r²SCAN relaxed it for up to about eight steps at one k-point, with the channel's inner planes held, and lined up the two sides by the potentials at their atoms. The insulator's edges are medians over 6 cells of the glass alone, which PET-MAD quenched and r²SCAN relaxed. They are from PBE0 with 1/ε∞ of exact exchange, in one snapshot of PET-MAD's zero-point and 300 K vibrations. The channel's edges are HSE06's at r²SCAN's lattice, with the valence edge raised as spin–orbit coupling raises r²SCAN's. The code is our DFT code, but for the channel's lattice and spin–orbit shift and the glass's ε∞, which are VASP's.", "check_against_measurements": {"summary": "This method failed its check, against internal photoemission from one group on 12 channels and photoemission from seven groups on silicon. Between channels, a change in the insulator's conduction edge over the channel's valence edge was 0.68 eV off (root mean square), where 0.5 was allowed and predicting no change gives 0.70. A change of insulator was 0.69 eV off for electrons, against 0.64, and 0.87 for holes, against 0.92. Without silica, both were about twice as far off as predicting no change. Against internal photoemission, the conduction edges of insulators other than silica lay 0.5 eV too low on silicon, on average, and 0.5 eV too high on germanium. Barriers for holes were 0.7 eV too high on average, and Al₂O₃'s and HfO₂'s on silicon 0.9 to 2.3 eV too high. Nine of the alloy channels weren't compared, SiGe among them. The channel's gap, which the barrier for electrons subtracts, is unchecked, as are the density, the permittivity and the bonds.", "properties": {}}, "caveats": ["The potential feels no long-range field, and it sets where the ions near the interface end up, and so the interface's dipole. Melting eight pairs again in r²SCAN moved their mean barriers by up to 0.7 eV, and the standard errors leave that out.", "A stack has a gap if r²SCAN gives it over 0.3 eV at its one k-point. The others are averaged in, and the mean is unsound if they are the majority.", "By our own rule, a cell is partly crystallised if its cations' strongest Bragg peak is over half a perfect crystal's. Glassy ones have 0.15 to 0.4 of it, and some lie between.", "The hybrid's gaps of these glasses can miss those of real films by about 2 eV either way. Silica's is 9.9 eV against a measured 8.9 (Afanas'ev and Stesmans, 2000)."], "this_stack": {"electron_barrier_ev": 1.889, "hole_barrier_ev": 3.078, "r2scan_gap_at_one_k_point_ev": 0.943}, "mean_of_all_stacks": {"electron_barrier_ev": 2.185, "hole_barrier_ev": 2.782, "percent_with_a_gap": 100.0}, "partly_crystallised": false, "strongest_bragg_peak_of_the_cations": 0.286, "mean_atom_of_the_channel_faces": {"bonds_to_insulator_anions": 2.0, "bonds_to_insulator_cations": 0.0, "bonds_along_the_face": 0.0, "share_with_under_four_bonds": 0.062}, "largest_force_left_ev_angstrom": 0.073, "quench_ps": 13.8, "structure_from_learned_potential": {"lattice_angstrom": [[11.106, 0.0, 0.0], [0.0, 11.106, 0.0], [0.0, 0.0, 30.028]], "sites_fractional": [["Si", 0.014, 0.0318, 0.4718], ["Ge", 0.2289, 0.2427, 0.4696], ["Si", 0.9998, 0.5064, 0.4565], ["Ge", 0.1791, 0.7393, 0.4689], ["Si", 0.5326, 0.024, 0.4685], ["Ge", 0.7132, 0.2449, 0.4434], ["Si", 0.4512, 0.5857, 0.4931], ["Ge", 0.7155, 0.7141, 0.4699], ["Si", 0.1211, 0.3748, 0.416], ["Ge", 0.3803, 0.1252, 0.4231], ["Si", 0.0939, 0.8848, 0.4192], ["Ge", 0.3634, 0.6451, 0.4243], ["Si", 0.5912, 0.4015, 0.4164], ["Ge", 0.8813, 0.1266, 0.4177], ["Si", 0.6192, 0.8732, 0.4216], ["Ge", 0.8623, 0.621, 0.4149], ["Si", 0.0038, 0.2494, 0.3697], ["Ge", 0.2446, 0.9991, 0.3746], ["Si", 0.9925, 0.7493, 0.3707], ["Ge", 0.2514, 0.5041, 0.3732], ["Si", 0.5006, 0.2479, 0.3717], ["Ge", 0.7473, 0.9955, 0.3724], ["Si", 0.4989, 0.7521, 0.3733], ["Ge", 0.7397, 0.4928, 0.3688], ["Si", 0.1223, 0.125, 0.3236], ["Ge", 0.3778, 0.375, 0.3236], ["Si", 0.1223, 0.625, 0.3236], ["Ge", 0.3778, 0.875, 0.3236], ["Si", 0.6223, 0.125, 0.3236], ["Ge", 0.8778, 0.375, 0.3236], ["Si", 0.6223, 0.625, 0.3236], ["Ge", 0.8778, 0.875, 0.3236], ["Si", 0.0027, 0.0, 0.2774], ["Ge", 0.2472, 0.25, 0.2774], ["Si", 0.0027, 0.5, 0.2774], ["Ge", 0.2472, 0.75, 0.2774], ["Si", 0.5027, 0.0, 0.2774], ["Ge", 0.7472, 0.25, 0.2774], ["Si", 0.5027, 0.5, 0.2774], ["Ge", 0.7472, 0.75, 0.2774], ["Si", 0.1223, 0.375, 0.2312], ["Ge", 0.3778, 0.125, 0.2312], ["Si", 0.1223, 0.875, 0.2312], ["Ge", 0.3778, 0.625, 0.2312], ["Si", 0.6223, 0.375, 0.2312], ["Ge", 0.8778, 0.125, 0.2312], ["Si", 0.6223, 0.875, 0.2312], ["Ge", 0.8778, 0.625, 0.2312], ["Si", 0.0027, 0.25, 0.1849], ["Ge", 0.2472, 0.0, 0.1849], ["Si", 0.0027, 0.75, 0.1849], ["Ge", 0.2472, 0.5, 0.1849], ["Si", 0.5027, 0.25, 0.1849], ["Ge", 0.7472, 0.0, 0.1849], ["Si", 0.5027, 0.75, 0.1849], ["Ge", 0.7472, 0.5, 0.1849], ["Si", 0.1223, 0.125, 0.1387], ["Ge", 0.3778, 0.375, 0.1387], ["Si", 0.1223, 0.625, 0.1387], ["Ge", 0.3778, 0.875, 0.1387], ["Si", 0.6223, 0.125, 0.1387], ["Ge", 0.8778, 0.375, 0.1387], ["Si", 0.6223, 0.625, 0.1387], ["Ge", 0.8778, 0.875, 0.1387], ["Si", 0.9928, 0.0057, 0.0912], ["Ge", 0.2499, 0.2498, 0.0897], ["Si", 0.0042, 0.4968, 0.0902], ["Ge", 0.2475, 0.7503, 0.0928], ["Si", 0.5038, 0.9991, 0.0909], ["Ge", 0.741, 0.2566, 0.0927], ["Si", 0.495, 0.5074, 0.094], ["Ge", 0.7507, 0.7503, 0.0918], ["Si", 0.1215, 0.3717, 0.0409], ["Ge", 0.3894, 0.1301, 0.0424], ["Si", 0.1183, 0.874, 0.0492], ["Ge", 0.3744, 0.6269, 0.0452], ["Si", 0.6142, 0.3871, 0.0491], ["Ge", 0.8633, 0.1362, 0.0439], ["Si", 0.6239, 0.8722, 0.0451], ["Ge", 0.8874, 0.6326, 0.0451], ["Si", 0.0124, 0.2279, 0.9961], ["Ge", 0.2238, 0.0182, 0.0043], ["Si", 0.0325, 0.7343, 0.9985], ["Ge", 0.2457, 0.5074, 0.9938], ["Si", 0.4836, 0.2909, 0.9981], ["Ge", 0.7188, 0.0199, 0.9959], ["Si", 0.5163, 0.7346, 0.0005], ["Ge", 0.7293, 0.5291, 0.0047], ["O", 0.3236, 0.2669, 0.7179], ["O", 0.2965, 0.5036, 0.6919], ["Lu", 0.6323, 0.0079, 0.7568], ["O", 0.7574, 0.481, 0.5881], ["Zr", 0.5233, 0.5006, 0.8116], ["O", 0.0277, 0.4787, 0.859], ["O", 0.7864, 0.7339, 0.5227], ["Lu", 0.927, 0.458, 0.561], ["O", 0.1964, 0.2915, 0.7924], ["O", 0.3711, 0.6496, 0.5309], ["O", 0.4048, 0.152, 0.9039], ["O", 0.1555, 0.9581, 0.7023], ["O", 0.9687, 0.2796, 0.9484], ["Zr", 0.8891, 0.8324, 0.8286], ["O", 0.4704, 0.0958, 0.7352], ["Lu", 0.0331, 0.8338, 0.7341], ["O", 0.3908, 0.3618, 0.8384], ["O", 0.3755, 0.8709, 0.8727], ["O", 0.0053, 0.9446, 0.7926], ["Lu", 0.2112, 0.8735, 0.8346], ["O", 0.1226, 0.1249, 0.4785], ["Lu", 0.2162, 0.4691, 0.827], ["O", 0.986, 0.8012, 0.9543], ["O", 0.1299, 0.5087, 0.7625], ["O", 0.7782, 0.4768, 0.9521], ["O", 0.7906, 0.5868, 0.6916], ["O", 0.8019, 0.7434, 0.6119], ["Zr", 0.9319, 0.1116, 0.5864], ["O", 0.0795, 0.1164, 0.8749], ["O", 0.4422, 0.4401, 0.4966], ["O", 0.0991, 0.5967, 0.4797], ["O", 0.3684, 0.7796, 0.7081], ["O", 0.5905, 0.9227, 0.892], ["O", 0.6264, 0.5855, 0.7636], ["Lu", 0.4581, 0.8291, 0.6465], ["O", 0.3623, 0.0084, 0.6648], ["O", 0.361, 0.5586, 0.7858], ["O", 0.7109, 0.8494, 0.7989], ["O", 0.4659, 0.8984, 0.7807], ["O", 0.036, 0.22, 0.7323], ["Zr", 0.4147, 0.3424, 0.5506], ["O", 0.5919, 0.0585, 0.9603], ["Lu", 0.0701, 0.1339, 0.798], ["Lu", 0.048, 0.6586, 0.8988], ["O", 0.8275, 0.3819, 0.7572], ["O", 0.0206, 0.6134, 0.5874], ["O", 0.3499, 0.3387, 0.9844], ["Lu", 0.6553, 0.6412, 0.5784], ["O", 0.0063, 0.2898, 0.5749], ["Zr", 0.5471, 0.8411, 0.8343], ["O", 0.3525, 0.2617, 0.6198], ["Lu", 0.8906, 0.5246, 0.8095], ["O", 0.0228, 0.8753, 0.6158], ["Lu", 0.3824, 0.2236, 0.7852], ["Zr", 0.4452, 0.1793, 0.671], ["O", 0.5089, 0.9769, 0.5178], ["Lu", 0.3888, 0.6661, 0.9016], ["Zr", 0.6624, 0.3206, 0.6096], ["Zr", 0.7055, 0.0644, 0.8912], ["O", 0.2588, 0.044, 0.7911], ["O", 0.6466, 0.8822, 0.6985], ["Lu", 0.6287, 0.055, 0.5662], ["O", 0.5537, 0.31, 0.9504], ["Lu", 0.7418, 0.2629, 0.8077], ["O", 0.5664, 0.3417, 0.7773], ["Zr", 0.4304, 0.9855, 0.9251], ["O", 0.8095, 0.9726, 0.5797], ["Lu", 0.2173, 0.6657, 0.572], ["Zr", 0.1706, 0.2941, 0.6044], ["Zr", 0.7696, 0.9051, 0.6437], ["Zr", 0.4158, 0.4889, 0.6413], ["Zr", 0.3778, 0.3379, 0.9081], ["O", 0.9046, 0.7079, 0.7745], ["O", 0.7806, 0.2088, 0.5762], ["O", 0.0924, 0.1054, 0.983], ["O", 0.5479, 0.2322, 0.5582], ["O", 0.8838, 0.6743, 0.861], ["O", 0.7775, 0.3289, 0.6652], ["O", 0.5937, 0.6293, 0.5017], ["O", 0.8504, 0.9792, 0.8684], ["O", 0.451, 0.7888, 0.9565], ["O", 0.6408, 0.0883, 0.8251], ["Lu", 0.6829, 0.443, 0.7171], ["O", 0.9676, 0.9987, 0.5218], ["O", 0.7702, 0.139, 0.7461], ["O", 0.72, 0.4545, 0.8417], ["O", 0.5301, 0.451, 0.5865], ["O", 0.9181, 0.4412, 0.4935], ["O", 0.6155, 0.6339, 0.9849], ["O", 0.6041, 0.8959, 0.6091], ["O", 0.0523, 0.8424, 0.8718], ["O", 0.2102, 0.7989, 0.771], ["O", 0.2507, 0.2768, 0.5288], ["O", 0.2212, 0.6617, 0.865], ["Zr", 0.1672, 0.3569, 0.7244], ["O", 0.278, 0.4686, 0.5928], ["Lu", 0.9412, 0.8148, 0.5547], ["O", 0.1021, 0.6849, 0.6962], ["Zr", 0.2567, 0.6431, 0.7335], ["O", 0.2613, 0.96, 0.9511], ["O", 0.5361, 0.3696, 0.6695], ["O", 0.3082, 0.5218, 0.9393], ["O", 0.1024, 0.3511, 0.6602], ["O", 0.1199, 0.6284, 0.977], ["Zr", 0.0312, 0.2912, 0.8848], ["Lu", 0.9979, 0.9811, 0.9192], ["Lu", 0.7367, 0.7285, 0.7349], ["O", 0.2817, 0.8109, 0.6136], ["O", 0.5967, 0.1462, 0.6377], ["O", 0.5195, 0.6727, 0.8476], ["O", 0.2028, 0.344, 0.8915], ["O", 0.5071, 0.6444, 0.6339], ["O", 0.1365, 0.7868, 0.5247], ["O", 0.7294, 0.245, 0.8867], ["Lu", 0.9391, 0.6588, 0.6549], ["O", 0.9349, 0.2594, 0.8283], ["O", 0.8821, 0.0826, 0.6534], ["Zr", 0.8747, 0.2158, 0.702], ["O", 0.6388, 0.1294, 0.4765], ["Zr", 0.1753, 0.948, 0.6362], ["Zr", 0.3283, 0.948, 0.7356], ["Zr", 0.6729, 0.4076, 0.9061], ["O", 0.1265, 0.1105, 0.6093], ["O", 0.8774, 0.822, 0.6919], ["O", 0.5085, 0.4795, 0.8916], ["O", 0.8196, 0.0163, 0.9495]]}, "structure_after_r2scan": {"lattice_angstrom": [[11.106, 0.0, 0.0], [0.0, 11.106, 0.0], [0.0, 0.0, 30.028]], "sites_fractional": [["Si", 0.018, 0.0325, 0.4688], ["Ge", 0.233, 0.241, 0.467], ["Si", 0.0037, 0.5042, 0.4541], ["Ge", 0.1843, 0.7371, 0.4661], ["Si", 0.5348, 0.0202, 0.4665], ["Ge", 0.7106, 0.2466, 0.4408], ["Si", 0.4613, 0.5844, 0.4913], ["Ge", 0.7217, 0.7178, 0.4679], ["Si", 0.1246, 0.3723, 0.4147], ["Ge", 0.3818, 0.1239, 0.4226], ["Si", 0.096, 0.8831, 0.4178], ["Ge", 0.3666, 0.6461, 0.4241], ["Si", 0.5894, 0.4015, 0.4141], ["Ge", 0.8833, 0.1325, 0.418], ["Si", 0.6216, 0.8717, 0.4202], ["Ge", 0.8639, 0.6204, 0.4143], ["Si", 0.0052, 0.2499, 0.3686], ["Ge", 0.2455, 0.9988, 0.3737], ["Si", 0.9924, 0.749, 0.3699], ["Ge", 0.2538, 0.5049, 0.3729], ["Si", 0.4996, 0.2464, 0.3708], ["Ge", 0.75, 0.9973, 0.3722], ["Si", 0.4995, 0.751, 0.3723], ["Ge", 0.7405, 0.4927, 0.368], ["Si", 0.1223, 0.125, 0.3236], ["Ge", 0.3778, 0.375, 0.3236], ["Si", 0.1223, 0.625, 0.3236], ["Ge", 0.3778, 0.875, 0.3236], ["Si", 0.6223, 0.125, 0.3236], ["Ge", 0.8778, 0.375, 0.3236], ["Si", 0.6223, 0.625, 0.3236], ["Ge", 0.8778, 0.875, 0.3236], ["Si", 0.0027, 0.0, 0.2774], ["Ge", 0.2472, 0.25, 0.2774], ["Si", 0.0027, 0.5, 0.2774], ["Ge", 0.2472, 0.75, 0.2774], ["Si", 0.5027, 0.0, 0.2774], ["Ge", 0.7472, 0.25, 0.2774], ["Si", 0.5027, 0.5, 0.2774], ["Ge", 0.7472, 0.75, 0.2774], ["Si", 0.1223, 0.375, 0.2312], ["Ge", 0.3778, 0.125, 0.2312], ["Si", 0.1223, 0.875, 0.2312], ["Ge", 0.3778, 0.625, 0.2312], ["Si", 0.6223, 0.375, 0.2312], ["Ge", 0.8778, 0.125, 0.2312], ["Si", 0.6223, 0.875, 0.2312], ["Ge", 0.8778, 0.625, 0.2312], ["Si", 0.0027, 0.25, 0.1849], ["Ge", 0.2472, 0.0, 0.1849], ["Si", 0.0027, 0.75, 0.1849], ["Ge", 0.2472, 0.5, 0.1849], ["Si", 0.5027, 0.25, 0.1849], ["Ge", 0.7472, 0.0, 0.1849], ["Si", 0.5027, 0.75, 0.1849], ["Ge", 0.7472, 0.5, 0.1849], ["Si", 0.1223, 0.125, 0.1387], ["Ge", 0.3778, 0.375, 0.1387], ["Si", 0.1223, 0.625, 0.1387], ["Ge", 0.3778, 0.875, 0.1387], ["Si", 0.6223, 0.125, 0.1387], ["Ge", 0.8778, 0.375, 0.1387], ["Si", 0.6223, 0.625, 0.1387], ["Ge", 0.8778, 0.875, 0.1387], ["Si", 0.9943, 0.0036, 0.0907], ["Ge", 0.2529, 0.2481, 0.0894], ["Si", 0.0064, 0.4948, 0.0897], ["Ge", 0.2484, 0.7498, 0.0929], ["Si", 0.5054, 0.997, 0.0909], ["Ge", 0.7437, 0.2545, 0.0923], ["Si", 0.497, 0.5049, 0.0935], ["Ge", 0.7527, 0.7482, 0.0921], ["Si", 0.1268, 0.3688, 0.0396], ["Ge", 0.3924, 0.1259, 0.0415], ["Si", 0.1206, 0.8725, 0.0478], ["Ge", 0.377, 0.6276, 0.0449], ["Si", 0.6162, 0.3831, 0.048], ["Ge", 0.8677, 0.1351, 0.0425], ["Si", 0.6275, 0.8699, 0.045], ["Ge", 0.8882, 0.63, 0.0444], ["Si", 0.0193, 0.2241, 0.9948], ["Ge", 0.23, 0.0124, 0.0023], ["Si", 0.0326, 0.7325, 0.998], ["Ge", 0.2452, 0.5124, 0.9937], ["Si", 0.4926, 0.2807, 0.9963], ["Ge", 0.7279, 0.013, 0.9951], ["Si", 0.5223, 0.7315, 0.0005], ["Ge", 0.7315, 0.5248, 0.0043], ["O", 0.3381, 0.259, 0.7156], ["O", 0.3137, 0.496, 0.6901], ["Lu", 0.6456, 0.0007, 0.7562], ["O", 0.7687, 0.481, 0.5872], ["Zr", 0.5369, 0.4919, 0.8104], ["O", 0.0419, 0.4739, 0.8577], ["O", 0.7937, 0.7388, 0.5204], ["Lu", 0.9376, 0.4502, 0.5598], ["O", 0.2122, 0.2834, 0.7904], ["O", 0.383, 0.6453, 0.5302], ["O", 0.4186, 0.1425, 0.9007], ["O", 0.17, 0.9477, 0.7004], ["O", 0.9784, 0.2767, 0.9467], ["Zr", 0.9021, 0.8271, 0.8274], ["O", 0.4839, 0.0864, 0.7328], ["Lu", 0.0481, 0.8233, 0.7327], ["O", 0.4074, 0.3552, 0.8358], ["O", 0.3895, 0.8602, 0.8717], ["O", 0.0165, 0.9374, 0.7903], ["Lu", 0.2268, 0.8603, 0.8334], ["O", 0.1306, 0.1205, 0.4765], ["Lu", 0.2308, 0.4617, 0.8251], ["O", 0.9909, 0.7949, 0.9519], ["O", 0.1453, 0.5007, 0.7605], ["O", 0.7836, 0.4742, 0.9514], ["O", 0.7996, 0.5792, 0.6896], ["O", 0.8254, 0.7392, 0.6094], ["Zr", 0.9496, 0.1034, 0.5865], ["O", 0.0886, 0.1113, 0.8733], ["O", 0.4558, 0.4384, 0.4945], ["O", 0.1069, 0.5935, 0.4749], ["O", 0.3829, 0.7725, 0.7063], ["O", 0.602, 0.9166, 0.8896], ["O", 0.6392, 0.5778, 0.762], ["Lu", 0.47, 0.8217, 0.6444], ["O", 0.3762, 0.0017, 0.6622], ["O", 0.3758, 0.5509, 0.7837], ["O", 0.7236, 0.8413, 0.7972], ["O", 0.4787, 0.8898, 0.7798], ["O", 0.0518, 0.2108, 0.7308], ["Zr", 0.4302, 0.3351, 0.5474], ["O", 0.601, 0.0485, 0.9586], ["Lu", 0.0852, 0.1262, 0.7969], ["Lu", 0.0625, 0.6526, 0.8978], ["O", 0.8412, 0.3722, 0.7545], ["O", 0.0339, 0.6049, 0.5859], ["O", 0.3605, 0.3221, 0.9785], ["Lu", 0.6703, 0.6491, 0.5773], ["O", 0.023, 0.2837, 0.5725], ["Zr", 0.5596, 0.8301, 0.8333], ["O", 0.3687, 0.2574, 0.6168], ["Lu", 0.9017, 0.5168, 0.8092], ["O", 0.0345, 0.8957, 0.6096], ["Lu", 0.3972, 0.2151, 0.7834], ["Zr", 0.459, 0.173, 0.6686], ["O", 0.5175, 0.9749, 0.5166], ["Lu", 0.4028, 0.6551, 0.9019], ["Zr", 0.6781, 0.3157, 0.607], ["Zr", 0.7169, 0.0578, 0.891], ["O", 0.2714, 0.0346, 0.7894], ["O", 0.6632, 0.8759, 0.6968], ["Lu", 0.6408, 0.0476, 0.5655], ["O", 0.57, 0.2971, 0.9498], ["Lu", 0.7547, 0.2548, 0.8067], ["O", 0.582, 0.3339, 0.7744], ["Zr", 0.4417, 0.9767, 0.9241], ["O", 0.8204, 0.9699, 0.5788], ["Lu", 0.2287, 0.6601, 0.5709], ["Zr", 0.1842, 0.2945, 0.6031], ["Zr", 0.7865, 0.8996, 0.6426], ["Zr", 0.4306, 0.4806, 0.6388], ["Zr", 0.3881, 0.3261, 0.9073], ["O", 0.9176, 0.7, 0.773], ["O", 0.7983, 0.2052, 0.5752], ["O", 0.0987, 0.1015, 0.9811], ["O", 0.5659, 0.227, 0.5542], ["O", 0.8987, 0.668, 0.8594], ["O", 0.7893, 0.3204, 0.6634], ["O", 0.6036, 0.6299, 0.4992], ["O", 0.8617, 0.971, 0.8676], ["O", 0.4591, 0.7845, 0.9555], ["O", 0.6549, 0.083, 0.8236], ["Lu", 0.6934, 0.4329, 0.7159], ["O", 0.9736, 0.9944, 0.5185], ["O", 0.7837, 0.1305, 0.7449], ["O", 0.7299, 0.4463, 0.8406], ["O", 0.5419, 0.4413, 0.5845], ["O", 0.9254, 0.4403, 0.4923], ["O", 0.6189, 0.6299, 0.9837], ["O", 0.622, 0.8736, 0.6054], ["O", 0.0664, 0.8361, 0.8703], ["O", 0.2235, 0.7888, 0.7691], ["O", 0.2631, 0.2753, 0.5252], ["O", 0.2363, 0.655, 0.863], ["Zr", 0.1818, 0.3486, 0.7229], ["O", 0.2907, 0.4643, 0.5911], ["Lu", 0.9533, 0.8128, 0.5524], ["O", 0.1165, 0.6753, 0.6936], ["Zr", 0.2714, 0.6342, 0.7315], ["O", 0.2683, 0.9568, 0.9486], ["O", 0.5506, 0.3599, 0.6673], ["O", 0.3087, 0.5194, 0.9393], ["O", 0.1132, 0.3501, 0.6591], ["O", 0.1207, 0.6246, 0.9768], ["Zr", 0.0423, 0.2857, 0.8833], ["Lu", 0.0094, 0.9752, 0.9184], ["Lu", 0.7496, 0.7208, 0.7336], ["O", 0.2923, 0.8061, 0.6118], ["O", 0.607, 0.1348, 0.6336], ["O", 0.5334, 0.6617, 0.8469], ["O", 0.2161, 0.3343, 0.8879], ["O", 0.5195, 0.6378, 0.6313], ["O", 0.145, 0.7791, 0.5227], ["O", 0.7447, 0.2378, 0.8851], ["Lu", 0.9509, 0.6438, 0.6539], ["O", 0.9494, 0.2572, 0.8259], ["O", 0.8934, 0.0781, 0.6529], ["Zr", 0.888, 0.212, 0.7022], ["O", 0.6417, 0.1242, 0.4708], ["Zr", 0.1916, 0.9482, 0.6346], ["Zr", 0.3427, 0.9395, 0.7344], ["Zr", 0.6827, 0.3983, 0.9062], ["O", 0.1448, 0.1119, 0.609], ["O", 0.8951, 0.8125, 0.6891], ["O", 0.5163, 0.4704, 0.893], ["O", 0.8303, 0.0117, 0.9486]]}, "definitions": "The barrier for holes is the channel's valence edge less the insulator's, and that for electrons is the insulator's conduction edge less the channel's. By our own rule, the glass's valence edge passes over one filled level for every 20 anions, which in oxides usually puts it 0.2 to 0.7 eV under the highest, and with nitrogen can put it further. Its conduction edge passes over up to as many empty levels that are spread over fewer than ten atoms.", "run_times": ["r²SCAN and HSE06 on the channel's crystal in our DFT code (8 atoms): 40 s on 16 vCPUs (AMD EPYC).", "melt, quench and vibrations of the glass with PET-MAD, 6 runs (99 atoms): 1,345 to 3,132 s each on 4 vCPUs (AMD EPYC, Intel Xeon).", "r²SCAN relaxation of the glass in our DFT code, 6 runs (99 atoms): 239 to 642 s each on 16 vCPUs (AMD EPYC, Intel Xeon).", "levels of the glass in our DFT code, once with HSE06 and twice with dielectric-dependent PBE0, 6 runs (99 atoms): 578 to 1,385 s each on 16 vCPUs (AMD EPYC, Intel Xeon).", "melt and quench of the insulator on the channel with PET-MAD, 10 runs (214 atoms): 534 to 3,500 s each on 16 vCPUs (AMD EPYC, Intel Xeon).", "r²SCAN relaxation of the stack in our DFT code, 10 runs (214 atoms): 183 to 597 s each on 16 vCPUs (AMD EPYC, Intel Xeon)."]}